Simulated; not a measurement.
{"formula": "Rb3Ca2PbF9", "space_group": "P-3m1", "property": "spin–orbit splittings at the band edges", "method": {"name": "r²SCAN with spin–orbit coupling", "program": "dft", "known_error": "In our tests on 11 semiconductors with no atom heavier than tellurium, r²SCAN's split-off energies were typically 5% under the measured ones (in Carrier and Wei, arXiv:cond-mat/0403409), while its gaps are usually too narrow, and its spin splittings have had only one test against measurement (Sakano et al., arXiv:1205.3005)."}, "notes": ["The bands, and so the gap, were made self-consistent with spin–orbit coupling, with no atom moved.", "The crystal has an inversion, which with time reversal keeps every level twofold, so no band's spins are split.", "The remaining notes are on the crystal's structure and ground state.", "Without spin–orbit coupling, the gap in r²SCAN of a halide of Tl or Pb is typically about 10% too narrow.", "With spin–orbit coupling a gap in r²SCAN is usually too narrow, so it needn't be nearer the real one than the gap without."], "structure": {"cell": {"a": 6.437, "c": 7.945}, "sites": [["Rb", "1a", 0, 0, 0], ["Rb", "2d", "1/3", "2/3", 0.3292], ["Ca", "2d", "1/3", "2/3", 0.8446], ["Pb", "1b", 0, 0, 0.5], ["F", "3e", 0.5, 0, 0], ["F", "6i", 0.1728, 0.8272, 0.6798]], "relaxed_in": "r²SCAN", "starting_structure": "a calculated one from the Alexandria database"}, "values": {"r²SCAN_gap_without_the_coupling_eV": 5.59, "r²SCAN_gap_with_the_coupling_eV": 5.02, "valence_top_at": "H", "conduction_bottom_at": "A", "valence_spin_splitting_meV": 0, "valence_spin_splitting_coefficient_α_eV_Å": 0, "conduction_spin_splitting_meV": 0, "conduction_spin_splitting_coefficient_α_eV_Å": 0}, "ground_state": {"method": "r²SCAN", "program": "dft", "energy_above_hull_meV_per_atom": 28, "magnetic_order": "none"}, "notes_on_the_results": {"notes": ["Without the coupling, neither edge is a threefold level that lies clear of the other bands, so no split-off energy is given."]}, "run_times": {"this_property": ["r²SCAN+SOC single point with band energies (15 atoms, 36 k-points, with a search for the band edges over many further k-points): 16 s on 16 vCPUs (Intel Xeon)."]}}